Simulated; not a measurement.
{"formula": "CsPbI2Cl", "space_group": "P4/mmm", "property": "refractive index and optical absorption", "method": {"name": "r²SCAN with spin–orbit coupling, by independent particles, with the shift that would give HSE06's gap without the coupling, and without excitons, local fields or phonons", "program": "dft", "known_error": "In our tests it missed 15 measured gaps of compounds of Tl, Pb or Bi by 0.4 eV on average, mostly too low, and eight refractive indices were 4% too high."}, "notes": ["Each transition is smeared by 0.1 eV, which limits how well an onset is placed.", "If this is a halide perovskite, its gap with the coupling is far too narrow: in our tests by 0.5 eV with germanium, and in static cubic cells by 1.1 to 2.1 with tin and 1.5 with lead.", "The remaining notes are on the crystal's structure and ground state.", "Without spin–orbit coupling, the gap in r²SCAN+rVV10 of a compound of Pb, Bi or Po can be far wider than the real one, as it is in PbTe and Bi₂Te₃.", "With spin–orbit coupling a gap in r²SCAN+rVV10 is usually too narrow, so it needn't be nearer the real one than the gap without."], "structure": {"cell": {"a": 6.31, "c": 5.592}, "sites": [["Cs", "1a", 0, 0, 0], ["Pb", "1d", 0.5, 0.5, 0.5], ["I", "2e", 0, 0.5, 0.5], ["Cl", "1c", 0.5, 0.5, 0]], "relaxed_in": "r²SCAN+rVV10", "starting_structure": "a calculated one from the Alexandria database"}, "values": {"refractive_index_at_long_wavelengths": 2.37, "electronic_permittivity": 5.64, "refractive_index_at_589_nm": 2.69, "refractive_index_at_589_nm_by_polarisation": {"across c": 2.9, "along c": 2.21}, "birefringence_at_long_wavelengths": 0.438, "birefringence_at_589_nm": 0.694, "abbe_number": null, "onset_of_direct_absorption_at_1_per_μm_eV": 0.88, "onset_above_band_gap_eV": 0.15, "onset_of_direct_absorption_at_10_per_μm_eV": 2.1, "direct_absorption_at_589_nm_per_μm": 10, "efficiency_of_an_ideal_solar_cell_0.5_μm_thick_by_direct_absorption_percent": 21.0}, "ground_state": {"method": "r²SCAN+rVV10", "program": "dft", "energy_above_hull_meV_per_atom": 56, "magnetic_order": "none"}, "notes_on_the_results": {"notes": ["Every transition is moved up by 0.20 eV, which without the coupling would make the least direct gap 1.87 eV, as in HSE06. The coupling narrows r²SCAN's least direct gap by 1.14 eV, to 0.52 eV, which the shift makes 0.73 eV. It narrows r²SCAN's band gap by 1.14 eV, and the same change turns the 1.87 eV in HSE06 into 0.73 eV.", "Some polarisation reaches 1 per μm at 0.86 eV, and at 1.28 eV all of them do, a spread of 0.42 eV. By axis, it is first reached at 0.86 eV across c and 1.28 eV along c. In between, the strongest absorption falls back to 1.5 per μm, at 1.06 eV.", "Up to 8 eV, the mean ε₂, smoothed by 0.1 eV, has peaks of 5.0 at 3.3 eV and 4.0 at 7.2 eV.", "Light of 589 nm lies above the direct gap, so the index there is the real part of a complex one, which we haven't tested and which can change fast with the wavelength. The mean index doesn't rise from 656 nm to 486, where it is 2.61 and 2.52, so it has no Abbe number.", "Sunlight (AM1.5G) offers 59.0 mA/cm² above the band gap of 0.73 eV, of which a film 500 nm thick on a mirror, with no reflection at its front, absorbs 50.9. With only the radiative loss of a perfect absorber with that gap, a film's efficiency would be 21.0%.", "Without the coupling, by the same functional and shift, absorption would reach 1 per μm at 1.91 eV, which is 0.04 eV above its band gap of 1.87 eV; the spread between polarisations would be 0.57 eV; at 589 nm the absorption would be 2.8 per μm and the index 2.54; a film's efficiency would be 23.7%."]}, "run_times": {"this_property": ["r²SCAN single point, 2 runs (5 atoms): 10 s (48 k-points) and 11 s (180 k-points) on 4 vCPUs (Intel Xeon).", "r²SCAN single point with band energies, 2 runs (5 atoms, 48 k-points): 9 s (bands at 3 k-points) and 13 s (bands at 55 k-points) on 4 vCPUs (Intel Xeon).", "HSE06 single point with band energies (5 atoms, 54 k-points, bands at 2 k-points): 7 s on 16 vCPUs (AMD EPYC).", "r²SCAN+SOC single point with band energies (5 atoms, 48 k-points, with a search for the band edges over many further k-points): 4 s on 16 vCPUs (AMD EPYC).", "r²SCAN+SOC single point with independent-particle optics (5 atoms, 128 k-points, 8,192-point k-mesh for the optics, 140 bands): 8.6 min on 16 vCPUs (Intel Xeon).", "r²SCAN single point with independent-particle optics (5 atoms, 128 k-points, 8,192-point k-mesh for the optics, 70 bands): 51 s on 16 vCPUs (Intel Xeon).", "r²SCAN single point with independent-particle optics (5 atoms, 5×5×5 k-mesh, 70 bands, k·p interpolation between the k-points): 43 s on 4 vCPUs (Intel Xeon).", "Together these used 2.7 vCPU-hours."]}}